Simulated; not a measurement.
{"material": "amorphous SiO₂/largely crystalline HfO₂ with an oxide layer of 75% Zr and 25% Nd", "family": "dipole layers between amorphous silica and largely crystalline hafnia", "design": {"dopant": "Zr", "codopant": "Nd", "share": 25}, "added_cations_1e14_per_cm2": {"Nd": 1.81, "Zr": 5.44}, "method": "Learned potentials made this structure. NEP89 quenched the two films, and PET-MAD relaxed them, and then, with every mass set to 25 u, melted the middle of the stack at 5000 K, held it at 3200 K for 4.5 ps, cooled it to 1400 K in 9 ps and then to 100 K, and relaxed it. r²SCAN in our DFT code at 500 eV (PAW, Γ point, dipole correction) then relaxed it for up to 12 steps, towards 0.12 eV/Å. Atoms tagged 0 stayed where the potentials put them, and those tagged 2 moved as one body. The undoped stacks' and crystalline oxides' values were calculated beforehand in our DFT code, with the same PAW files. A threshold shift is the vacuum step of a blank, which is the same stack with a layer of HfO₂, less this stack's. The learned potential is poor for open 4f shells, so it melted La in place of Nd, and only the DFT relaxation tells the two apart. There Nd is trivalent, with its 4f electrons held in the core, so their levels are left out of the gap.", "check_against_measurements": "This method missed its check: for six elements, differences between mean shifts were 0.32 V off, where 0.25 was allowed and predicting no change gives 0.44. That supports a large change's direction, and not its size. The other quantities are unchecked. No measured shift was compared for Nd. No measured shift was compared for Zr.", "limits": "There is no silicon channel, gate metal or fixed charge, and the layer was put at the interface by hand. The potentials have no explicit long-range electrostatics. PET-MAD's energies favour large dipoles more than r²SCAN's do, so it probably exaggerates differences between layers. The slab's free faces can set its gap. The melt's height is fixed by an assumed volume for each oxide, which the added thickness mostly repeats.", "note": "This is one small glass. Its step scatters from glass to glass by 0.6 to 1.2 V, depending on the layer, so only the mean of many is a prediction. A state's shares are as our DFT code divides it among the atoms, and another division would give other shares.", "caution": "Some of these results are doubtful; see the notes after them.", "zero_of_the_shifts": "The blank only adds HfO₂ to HfO₂, which should shift nothing, yet its vacuum step lies 0.26 ± 0.05 V from that of the stack with no layer, for an unknown cause. So the zero of these shifts is unsure by about that much, and those from the blank were mostly more negative than the measured ones. This layer's mean shift is negative from the blank and positive from the stack with no layer, so the calculation doesn't show which way it moves a threshold.", "threshold_shift_of_all_cells_V": {"mean": -0.208, "standard_error": 0.073, "cells": 128, "mean_from_the_stack_with_no_layer": 0.056}, "r2SCAN": {"vacuum_step_hafnia_less_silica_eV": -1.54, "slab_gap_eV": 4.054, "highest_filled_state_shares": {"O": 0.95, "Si": 0.01, "Hf": 0.02, "Nd": 0.01, "Zr": 0.01}, "lowest_empty_state_shares": {"O": 0.38, "Si": 0.0, "Hf": 0.6, "Nd": 0.0, "Zr": 0.01}, "threshold_shift_V": 0.079, "largest_force_left_eV_per_angstrom": 0.083, "dopants": {"Nd": {"effective_coordination_number": 5.61, "oxygen_bond_angstrom": 2.421, "share_of_its_oxygens_on_Si": 0.42, "share_of_its_oxygens_on_Hf": 0.67}, "Zr": {"effective_coordination_number": 5.34, "oxygen_bond_angstrom": 2.099, "share_of_its_oxygens_on_Si": 0.33, "share_of_its_oxygens_on_Hf": 0.63}}, "Si_O_Si_bridges": 42, "oxygens_on_one_Si": 12, "O_O_bonds": 0}, "structure_from_the_learned_potentials": {"cell_angstrom": [10.5, 10.5, 29.0], "elements": "O Si O O O O O O O O O O O Si Si Si O O Si Si O O O O Si Si O Si Si O Si O Si O O O O Si O Si Si O O O Si O O O O O Si O O O O O O O Si O Si O Si O O Si Si Si Si O O O Hf O O Hf Hf O O O O O O O O O O O O Hf O O O Hf O Hf O O O O O O Hf O Hf O O Hf Hf Hf O O Hf O O O Hf Hf O O O O Hf O Hf Hf O Hf O Hf O Hf O O Hf Hf O O O Hf O O O Hf Nd Zr Zr O O O Zr O O O O O O Nd O Zr O O O Zr O O Zr", "tags": "01100111000100001100110111110001100100111000001010010110000111100011001111121122222111212221111211212221112211212222112211212122112221122211121211111111111111111111111", "positions_angstrom": [[9.02, 7.674, 5.912], [7.368, 9.261, 13.539], [5.257, 6.388, 13.082], [6.569, 7.898, 8.521], [5.704, 0.952, 7.563], [2.544, 7.81, 10.846], [6.376, 4.301, 12.018], [3.029, 1.612, 9.405], [7.184, 9.766, 5.974], [5.627, 4.313, 5.346], [6.888, 3.154, 7.23], [0.791, 3.974, 12.206], [9.786, 10.264, 5.871], [10.114, 6.482, 6.25], [3.222, 9.884, 6.192], [6.782, 3.162, 5.602], [0.266, 8.757, 12.007], [3.37, 2.38, 14.211], [4.653, 4.762, 6.611], [9.652, 3.538, 5.886], [5.684, 6.167, 10.28], [0.274, 7.704, 9.695], [3.261, 10.345, 7.744], [5.433, 2.573, 9.642], [5.273, 5.452, 11.693], [1.72, 6.972, 9.7], [1.631, 10.069, 10.064], [9.866, 7.737, 11.029], [9.175, 4.836, 8.508], [6.327, 1.685, 5.111], [5.993, 0.391, 6.039], [7.145, 10.338, 9.624], [1.8, 9.171, 11.404], [0.166, 2.249, 5.745], [3.303, 5.57, 6.187], [9.897, 6.244, 11.709], [5.41, 5.811, 7.577], [2.508, 6.942, 6.604], [5.132, 0.498, 11.128], [7.008, 2.926, 12.671], [7.709, 8.885, 9.182], [2.224, 7.022, 8.196], [3.272, 8.268, 6.111], [9.987, 6.098, 7.842], [8.67, 9.215, 6.402], [1.891, 0.118, 5.57], [8.413, 8.142, 10.455], [4.352, 3.371, 7.448], [7.392, 1.918, 11.432], [10.084, 5.055, 5.439], [0.534, 0.724, 6.274], [9.726, 4.313, 9.94], [1.067, 7.062, 5.892], [3.542, 2.194, 11.806], [8.176, 3.487, 13.591], [8.748, 9.251, 8.024], [8.274, 3.358, 5.03], [9.363, 3.619, 7.469], [5.638, 2.512, 8.036], [3.825, 4.789, 11.562], [6.813, 0.458, 11.066], [4.309, 7.359, 15.474], [0.208, 4.943, 11.069], [4.597, 10.316, 5.471], [0.81, 0.624, 7.903], [6.348, 6.304, 8.777], [4.247, 1.768, 10.438], [4.39, 6.039, 14.526], [2.168, 0.381, 8.793], [7.698, 5.417, 8.772], [8.478, 10.063, 14.456], [1.504, 5.466, 10.218], [7.25, 7.83, 17.895], [0.876, 9.73, 15.2], [2.673, 9.966, 12.471], [1.975, 0.781, 23.537], [1.764, 10.16, 19.803], [0.469, 6.359, 20.376], [3.724, 7.18, 23.969], [3.724, 9.987, 23.91], [7.223, 9.989, 23.917], [7.226, 1.93, 23.968], [3.724, 4.738, 23.915], [7.251, 0.908, 20.244], [7.318, 4.647, 19.87], [5.764, 9.53, 13.844], [8.964, 4.784, 21.961], [10.384, 0.952, 19.682], [8.973, 7.506, 22.154], [8.974, 0.784, 23.54], [5.473, 10.032, 21.956], [8.883, 7.047, 18.861], [5.155, 9.109, 17.958], [5.765, 10.227, 19.804], [2.277, 9.362, 17.914], [1.975, 6.032, 23.542], [8.673, 2.441, 18.157], [1.964, 1.292, 18.575], [8.963, 10.033, 21.955], [3.648, 1.994, 16.72], [7.222, 4.74, 23.923], [5.473, 4.784, 21.96], [5.476, 0.783, 23.541], [4.272, 1.016, 19.7], [3.602, 7.738, 18.537], [1.824, 6.641, 18.052], [3.724, 1.928, 23.967], [0.225, 3.369, 22.442], [0.217, 2.579, 18.469], [1.92, 5.163, 19.833], [1.972, 4.78, 21.959], [10.185, 6.532, 15.277], [3.726, 8.618, 22.438], [1.975, 2.253, 22.15], [5.474, 7.505, 22.156], [1.972, 10.029, 21.954], [3.625, 2.535, 18.632], [9.325, 5.441, 20.042], [0.222, 9.988, 23.907], [0.225, 7.18, 23.967], [3.546, 8.897, 20.202], [7.118, 3.1, 16.088], [0.225, 8.617, 22.437], [5.946, 0.73, 16.021], [7.224, 3.374, 22.444], [8.83, 10.198, 19.882], [7.226, 7.182, 23.97], [3.725, 3.369, 22.441], [0.191, 3.719, 20.331], [9.881, 8.53, 14.862], [0.226, 1.929, 23.966], [8.973, 6.034, 23.545], [5.477, 2.256, 22.155], [7.156, 8.695, 20.328], [5.176, 9.266, 15.836], [5.475, 6.033, 23.545], [8.974, 2.257, 22.153], [0.223, 4.738, 23.912], [9.816, 4.722, 18.135], [5.304, 5.106, 19.822], [3.724, 3.771, 20.327], [1.974, 7.503, 22.152], [0.192, 9.037, 20.277], [7.224, 8.622, 22.441], [8.283, 0.942, 16.352], [4.081, 0.63, 13.291], [2.687, 3.844, 12.882], [0.308, 1.575, 16.644], [5.307, 4.793, 15.118], [3.602, 6.282, 19.977], [1.959, 0.369, 16.453], [6.899, 8.281, 16.008], [5.392, 3.759, 18.253], [2.964, 5.371, 14.134], [5.864, 2.075, 13.543], [3.521, 10.328, 15.11], [8.14, 7.813, 13.555], [7.736, 5.575, 14.489], [7.798, 5.846, 16.827], [10.344, 6.64, 17.298], [9.574, 8.467, 16.81], [7.441, 9.908, 12.072], [7.771, 9.871, 18.173], [5.179, 2.628, 15.536], [5.599, 6.689, 18.555], [1.968, 3.798, 18.342], [7.54, 4.061, 17.77]]}, "structure_after_r2SCAN": {"cell_angstrom": [10.5, 10.5, 29.0], "elements": "O Si O O O O O O O O O O O Si Si Si O O Si Si O O O O Si Si O Si Si O Si O Si O O O O Si O Si Si O O O Si O O O O O Si O O O O O O O Si O Si O Si O O Si Si Si Si O O O Hf O O Hf Hf O O O O O O O O O O O O Hf O O O Hf O Hf O O O O O O Hf O Hf O O Hf Hf Hf O O Hf O O O Hf Hf O O O O Hf O Hf Hf O Hf O Hf O Hf O O Hf Hf O O O Hf O O O Hf Nd Zr Zr O O O Zr O O O O O O Nd O Zr O O O Zr O O Zr", "tags": "01100111000100001100110111110001100100111000001010010110000111100011001111121122222111212221111211212221112211212222112211212122112221122211121211111111111111111111111", "positions_angstrom": [[9.02, 7.674, 5.912], [7.285, 9.328, 13.588], [5.249, 6.444, 13.043], [6.569, 7.898, 8.521], [5.704, 0.952, 7.563], [2.535, 7.814, 10.842], [6.346, 4.325, 11.983], [3.034, 1.614, 9.398], [7.184, 9.766, 5.974], [5.627, 4.313, 5.346], [6.888, 3.154, 7.23], [0.74, 3.994, 12.204], [9.786, 10.264, 5.871], [10.114, 6.482, 6.25], [3.222, 9.884, 6.192], [6.782, 3.162, 5.602], [0.261, 8.783, 11.983], [3.308, 2.476, 14.193], [4.653, 4.762, 6.611], [9.652, 3.538, 5.886], [5.679, 6.196, 10.267], [0.268, 7.722, 9.668], [3.261, 10.345, 7.744], [5.441, 2.585, 9.642], [5.261, 5.486, 11.672], [1.71, 6.981, 9.696], [1.635, 10.074, 10.059], [9.867, 7.769, 11.002], [9.175, 4.836, 8.508], [6.327, 1.685, 5.111], [5.993, 0.391, 6.039], [7.144, 10.358, 9.65], [1.802, 9.18, 11.399], [0.166, 2.249, 5.745], [3.303, 5.57, 6.187], [9.884, 6.282, 11.685], [5.41, 5.811, 7.577], [2.508, 6.942, 6.604], [5.128, 0.539, 11.146], [6.976, 2.994, 12.707], [7.695, 8.903, 9.182], [2.224, 7.022, 8.196], [3.272, 8.268, 6.111], [9.987, 6.098, 7.842], [8.67, 9.215, 6.402], [1.891, 0.118, 5.57], [8.407, 8.171, 10.456], [4.352, 3.371, 7.448], [7.387, 1.946, 11.496], [10.084, 5.055, 5.439], [0.534, 0.724, 6.274], [9.711, 4.311, 9.94], [1.067, 7.062, 5.892], [3.517, 2.233, 11.789], [8.113, 3.603, 13.636], [8.748, 9.251, 8.024], [8.274, 3.358, 5.03], [9.363, 3.619, 7.469], [5.638, 2.512, 8.036], [3.81, 4.833, 11.535], [6.809, 0.492, 11.093], [4.238, 7.473, 15.377], [0.177, 4.965, 11.063], [4.597, 10.316, 5.471], [0.81, 0.624, 7.903], [6.348, 6.304, 8.777], [4.244, 1.795, 10.437], [4.329, 6.136, 14.456], [2.168, 0.381, 8.793], [7.698, 5.417, 8.772], [8.39, 10.139, 14.507], [1.477, 5.478, 10.212], [6.989, 7.952, 17.985], [0.803, 9.853, 15.09], [2.687, 9.977, 12.455], [1.69, 0.932, 23.518], [1.49, 10.326, 19.779], [0.202, 6.495, 20.312], [3.439, 7.331, 23.95], [3.439, 10.138, 23.891], [6.938, 10.14, 23.899], [6.94, 2.081, 23.949], [3.439, 4.889, 23.896], [6.9, 1.062, 20.16], [7.044, 4.79, 19.872], [5.689, 9.656, 13.875], [8.679, 4.935, 21.942], [10.19, 1.131, 19.741], [8.688, 7.657, 22.135], [8.688, 0.935, 23.521], [5.188, 10.183, 21.937], [8.648, 7.171, 18.84], [4.956, 9.262, 17.985], [5.394, 10.373, 19.842], [2.088, 9.499, 17.91], [1.689, 6.183, 23.523], [8.439, 2.499, 18.2], [1.698, 1.426, 18.498], [8.678, 10.184, 21.937], [3.458, 2.106, 16.704], [6.937, 4.891, 23.904], [5.188, 4.935, 21.942], [5.19, 0.934, 23.522], [3.907, 1.159, 19.733], [3.365, 7.875, 18.579], [1.645, 6.748, 18.062], [3.439, 2.079, 23.949], [-0.06, 3.52, 22.423], [-0.034, 2.7, 18.43], [1.674, 5.301, 19.826], [1.687, 4.931, 21.94], [9.922, 6.587, 15.344], [3.441, 8.769, 22.42], [1.69, 2.404, 22.131], [5.189, 7.656, 22.137], [1.686, 10.18, 21.936], [3.343, 2.675, 18.593], [9.064, 5.548, 20.019], [-0.063, 10.139, 23.888], [-0.06, 7.331, 23.949], [3.315, 9.053, 20.223], [6.982, 3.208, 16.09], [-0.06, 8.768, 22.419], [5.79, 0.856, 16.044], [6.939, 3.524, 22.426], [8.56, 10.446, 19.851], [6.941, 7.333, 23.951], [3.44, 3.52, 22.422], [-0.073, 3.865, 20.311], [9.8, 8.622, 14.883], [-0.059, 2.08, 23.948], [8.688, 6.185, 23.526], [5.192, 2.407, 22.137], [6.87, 8.867, 20.264], [5.039, 9.376, 15.85], [5.19, 6.184, 23.527], [8.689, 2.408, 22.135], [-0.062, 4.889, 23.894], [9.522, 4.813, 18.113], [5.03, 5.221, 19.804], [3.446, 3.906, 20.306], [1.689, 7.654, 22.133], [-0.079, 9.207, 20.253], [6.939, 8.774, 22.423], [8.111, 1.062, 16.353], [4.036, 0.689, 13.286], [2.646, 3.908, 12.84], [0.058, 1.669, 16.604], [5.22, 4.894, 15.088], [3.346, 6.424, 20.025], [1.772, 0.491, 16.412], [6.78, 8.456, 16.092], [5.134, 3.883, 18.233], [2.903, 5.481, 14.047], [5.81, 2.164, 13.568], [3.412, 10.452, 15.107], [8.012, 7.866, 13.647], [7.601, 5.663, 14.575], [7.467, 5.96, 16.887], [10.165, 6.781, 17.347], [9.69, 8.637, 16.822], [7.406, 9.924, 12.103], [7.777, 9.967, 18.091], [5.03, 2.727, 15.531], [5.301, 6.832, 18.577], [1.71, 3.938, 18.317], [7.303, 4.149, 17.782]]}, "notes_on_the_results": {"known_limit": "Where our DFT code holds a lanthanide's 4f shell in the core, it uses pslibrary's PAW files with an added f projector. That projector was set by agreement with VASP, so a repeat in VASP isn't wholly independent. "}, "run_times": ["melt and quench of 2 cells with the learned potential PET-MAD, 64 runs (167 atoms): 2,151 to 5,577 s each on 4 vCPUs (AMD EPYC, Intel Xeon).", "r²SCAN relaxation in our DFT code, 128 runs (167 atoms): 138 to 775 s each on 16 vCPUs (AMD EPYC, Intel Xeon).", "HSE06 single point in our DFT code, 4 runs (167 atoms): 468 to 963 s each on 16 vCPUs (AMD EPYC, Intel Xeon)."]}